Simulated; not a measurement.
{"formula": "BaHf(BO3)2", "space_group": "R-3c", "property": "effective masses", "method": {"name": "r²SCAN without spin–orbit coupling or phonons, as the bare bands' conductivity masses, averaged over each edge's carriers at 300 K", "program": "The DFT code and BoltzTraP2 26.3.1"}, "notes": ["A carrier's mass is the harmonic mean over directions.", "The distance to the next band is the least at one k-point, among the states within 0.1 eV of the edge.", "The remaining notes are on the crystal's structure and ground state.", "The gap in r²SCAN is typically 20 to 30% too narrow, by our tests."], "caution": "Some of these results are doubtful; see the notes after them.", "values": {"electron_mass_mₑ": 1.2, "electron_masses_by_direction_mₑ": {"in the ab plane": 0.92, "along c": 2.9}, "electron_density_of_states_mass_mₑ": 1.4, "effective_density_of_conduction_states_at_300_K_per_cm3": 4.3e+19, "conduction_bottom_at": "Γ", "distance_to_the_next_conduction_band_eV": 0.03, "hole_mass_mₑ": 3.5, "hole_masses_by_direction_mₑ": {"in the ab plane": 2.8, "along c": 6.2}, "hole_density_of_states_mass_mₑ": 3.9, "effective_density_of_valence_states_at_300_K_per_cm3": 1.9e+20, "valence_top_at": "Γ", "distance_to_the_next_valence_band_eV": 0.0}, "structure": {"cell": {"a": 5.155, "c": 33.951}, "sites": [["Ba", "6a", 0, 0, 0.25], ["Hf", "6b", 0, 0, 0], ["B", "12c", 0, 0, 0.1312], ["O", "36f", 0.0334, 0.4594, 0.2971]], "relaxed_in": "r²SCAN", "starting_structure": "a measured one from the Crystallography Open Database"}, "ground_state": {"method": "r²SCAN", "program": "dft", "energy_above_hull_meV_per_atom": 0, "magnetic_order": "none"}, "notes_on_the_results": {"notes": ["The remaining notes are on the crystal's structure and ground state.", "The crystal's relaxation began in space group R3c with 20 atoms in the primitive cell, and ended within 0.03 Å of the higher symmetry of space group R-3c."], "on_the_method": {"known_error": "We have no test on bands as narrow as its holes', whose masses depend strongly on the functional, and whose real carriers often hop as small polarons, while in our tests the electrons' masses of 12 semiconductors were 8% off HSE06's."}}, "run_times": {"this_property": ["r²SCAN single point with band energies, 2 runs (20 atoms, 49 k-points): 16 s (bands at 10 k-points) and 24 s (bands at 35 k-points) on 4 vCPUs.", "r²SCAN single point with band energies, 4 runs (20 atoms, 49 k-points): from 16 s (bands at 47 k-points) to 80 s (bands at 320 k-points) on 16 vCPUs (AMD EPYC), summing to 3.1 min.", "BoltzTraP2, band interpolation and Boltzmann transport (20 atoms, 7 bands, 137 irreducible k-points): 15 s on 4 vCPUs (Intel Xeon).", "Together these used 53 vCPU-minutes."]}}